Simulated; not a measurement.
{"formula": "NaZnF4", "space_group": "P2_1/c", "property": "magnetic ordering temperature, exchange couplings and magnons", "method": {"name": "r²SCAN linear response, with a classical Monte Carlo", "program": "The DFT code and UppASD 6.0.2", "known_error": "Our tests had too few crystals with such spins to give its error."}, "notes": ["The spins are turned slightly, with all the electrons free to relax, and the energy is mapped on E = −Σ J e·e over pairs of unit vectors, so a positive J favours parallel spins.", "The response is on a k-mesh of 192 points, with 132 empty bands and a smearing of 0.05 eV.", "The Curie–Weiss temperature is much rougher than an ordering temperature, and can have the wrong sign where couplings compete.", "An element's sites are numbered as they come in the structure.", "The remaining notes are on the crystal's structure and ground state.", "r²SCAN can choose the wrong magnetic order, or give one to a crystal that really has none."], "caution": "Some of these results are doubtful; see the notes after them.", "structure": {"cell": {"a": 5.657, "b": 4.902, "c": 5.698, "beta": 107.35}, "sites": [["Na", "2a", 0, 0, 0], ["Zn", "2d", 0.5, 0, 0.5], ["F", "4e", 0.1852, 0.1408, 0.3901], ["F", "4e", 0.3832, 0.7255, 0.6681]], "relaxed_in": "r²SCAN", "starting_structure": "a calculated one from the Alexandria database"}, "values": {"curie_temperature_K": null}, "ground_state": {"method": "r²SCAN", "program": "dft", "energy_above_hull_meV_per_atom": 19, "magnetic_order": "ferromagnetic"}, "notes_on_the_results": {"notes": ["None of the figures below is given as a value, since its spins lie on molecules or small clusters, whose atoms turn together, and the model takes each atom for a spin of its own.", "In this calculation it is an insulator. Its spins are Zn 0.47, F1 0.15 and F2 0.12 μB, with what they induce around them.", "The chief couplings in meV, each with the first atom's number of such neighbours: Zn–F1 +89.0 (2 at 1.84 Å); Zn–F2 +71.6 (2 at 1.88 Å), +3.2 (2 at 2.12 Å); F1–F2 +11.9 (2 at 2.63 Å), +4.8 (1 at 2.63 Å), +0.42 (1 at 3.20 Å); F2–F2 −1.4 (2 at 2.81 Å), −1.5 (2 at 2.86 Å), +6.6 (1 at 3.76 Å); F1–F1 +8.8 (1 at 3.67 Å).", "All of one atom's couplings add up to: Zn +330, F1 +128, F2 +107 meV. The model fades them out between 7 and 14 Å, and each sum is of the faded ones, though the chief couplings are given whole.", "In the model this order is stable against every small turn, so no spiral, canting or other order lies lower.", "In a classical Monte Carlo (UppASD) it orders at 66 K, against 715 K in mean field. Many other orders have almost the same energy, and the order in which the simulated sample began may only be frozen in, so the Monte Carlo's figure is an upper bound. The Curie–Weiss temperature is +579 K for these classical spins.", "Magnons, by UppASD's linear spin-wave theory without anisotropy: their band is 2670 meV wide, and the stiffness D of ħω = Dq² is 92 meV Å², the geometric mean of three principal values that run from 36 to 180. That is an exchange stiffness A of 0.49 pJ/m.", "With the same couplings, quantum spins that all had one S would have mean-field and Curie–Weiss temperatures (S + 1)/S times as large as these classical ones. But the model's moments differ in size, and if the real spins do too, no such factor holds.", "The remaining notes are on the crystal's structure and ground state.", "At its size, the gap in r²SCAN is typically 20 to 40% too narrow, by our tests, and can be under half the real one."]}, "run_times": {"this_property": ["r²SCAN single point (12 atoms, 90 k-points, spin-polarised, light settings): 6 s on 4 vCPUs (AMD EPYC).", "r²SCAN single point with exchange couplings (12 atoms, 192 k-points, spin-polarised): 12 min on 16 vCPUs (Intel Xeon).", "UppASD, classical Heisenberg Monte Carlo temperature scan with the model's ground state and spin waves (10 spins and 3,800 couplings per cell, supercells of some thousands of spins): 30 s on 16 vCPUs (AMD EPYC).", "Together these used 3.4 vCPU-hours."]}}